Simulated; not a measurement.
{"formula": "BaCuAl", "space_group": "P2_13", "property": "Bader charges", "method": {"name": "r²SCAN, with Bader's analysis of the density", "program": "our DFT code", "known_error": "In our tests on over 100 crystals, our DFT code's and VASP's mean charges of an element differed by 0.01 e in the median, and by about 0.3 e at most, in perchlorates, where our DFT code's match a calculation with all the electrons."}, "notes": ["A Bader charge is not an oxidation state: in a salt it's usually smaller, and in an alloy it also counts how the atoms share the space.", "Our own script averages the atoms' charges, and gives any maximum of the density on a bond between two like atoms of a non-metal or metalloid to those atoms.", "Electrons between the atoms, as in an electride, count as an atom's unless the density has a maximum there."], "values": {"mean_charges_e": {"Ba": 1.15, "Cu": -1.75, "Al": 0.6}, "mean_basin_volumes_Å3": {"Ba": 29.7, "Cu": 30.2, "Al": 20.1}}, "structure": {"cell": {"a": 6.838}, "sites": [["Ba", "4a", 0.1011, 0.1011, 0.1011], ["Cu", "4a", 0.8405, 0.8405, 0.8405], ["Al", "4a", 0.4014, 0.4014, 0.4014]], "relaxed_in": "r²SCAN", "starting_structure": "a calculated one from the Alexandria database"}, "ground_state": {"method": "r²SCAN", "program": "our DFT code", "energy_above_hull_meV_per_atom": 36, "magnetic_order": "none"}, "run_times": {"this_property": ["Our DFT code, r²SCAN single point with Bader charges (12 atoms, 250 k-points): 37 s on 4 vCPUs (AMD EPYC)."]}}